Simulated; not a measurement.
{"formula": "C13H14FNO2S2Si", "space_group": "P-1", "property": "orbital make-up of the electronic states", "method": {"name": "r²SCAN+rVV10, with Löwdin's projections of the states", "program": "our DFT code", "known_error": "In our tests on 61 crystals, our DFT code and VASP agreed within 0.05 eV on a centre and 1 point on a share nine times in ten, but another choice of orbitals often changes a share by 10 to 60% of itself, and typically moves a centre by 0.1 eV, or by 0.3 for an early metal's d and 0.7 for a metal's p."}, "notes": ["Our DFT code projects the states on free atoms' orbitals, made orthogonal by Löwdin's method, and our own script averages over energy, so counts and shares are approximate.", "A shell's centre is the mean energy of the middle 80% of its filled states, over all its element's atoms, and its marks are the means around their 10% and 90% points. Its count includes its share of the bonds, so a formally empty shell has one too.", "Energies are from the valence-band top, and states are counted down to −12 eV. A shell may have gaps between its marks, so its centre is a mean and needn't be a level. Weight in a distant band can pull a mark far out, and the centre too.", "The shares of the highest filled and the lowest empty state are means over any states that are degenerate with them. Those within 0.3 eV can differ, since a flatter band nearby can outweigh that state.", "The rest of the states lies in shells that aren't named, such as most elements' outer s, or in no orbital, as between the atoms.", "The remaining notes are on the crystal's structure and ground state.", "In a crystal of molecules, the gap in r²SCAN+rVV10 was typically 35 to 45% narrower than by G₀W₀ in our tests."], "caution": "Some of these results are doubtful; see the notes after them.", "values": {"filled_shells": {"N 2p": {"electrons_per_atom": 3.5, "centre_eV": -3.66, "lower_mark_eV": -8.6, "upper_mark_eV": -0.9}, "H 1s": {"electrons_per_atom": 0.7, "centre_eV": -5.16, "lower_mark_eV": -11.2, "upper_mark_eV": -2.5}, "Si 3p": {"electrons_per_atom": 1.9, "centre_eV": -4.01, "lower_mark_eV": -11.4, "upper_mark_eV": -1.1}, "C 2p": {"electrons_per_atom": 3.0, "centre_eV": -3.9, "lower_mark_eV": -8.5, "upper_mark_eV": -0.7}, "O 2p": {"electrons_per_atom": 4.8, "centre_eV": -3.6, "lower_mark_eV": -7.0, "upper_mark_eV": -1.9}, "S 3p": {"electrons_per_atom": 2.7, "centre_eV": -4.53, "lower_mark_eV": -8.9, "upper_mark_eV": -0.8}, "F 2p": {"electrons_per_atom": 5.2, "centre_eV": -5.34, "lower_mark_eV": -8.2, "upper_mark_eV": -2.9}}, "shares_within_0.3_eV_of_the_valence_band_top_percent": {"C 2p": 73, "S 3p": 18, "N 2p": 7, "the rest": 1}, "shares_within_0.3_eV_of_the_conduction_band_bottom_percent": {"C 2p": 53, "N 2p": 18, "S 3p": 17, "O 2p": 3, "H 1s": 1, "the rest": 8}, "shares_of_the_highest_filled_state_percent": {"C 2p": 67, "S 3p": 23, "N 2p": 8, "the rest": 1}, "shares_of_the_lowest_empty_state_percent": {"C 2p": 55, "N 2p": 18, "S 3p": 15, "O 2p": 3, "the rest": 8}}, "structure": {"cell": {"a": 6.926, "b": 8.569, "c": 13.303, "alpha": 74.7, "beta": 75.69, "gamma": 87.06}, "sites": [["N", "2i", 0.1007, 0.3421, 0.1549], ["H", "2i", 0.0831, 0.8082, 0.1148], ["H", "2i", 0.0759, 0.1471, 0.6806], ["H", "2i", 0.1113, 0.9473, 0.7525], ["H", "2i", 0.1775, 0.2212, 0.9791], ["H", "2i", 0.1871, 0.3232, 0.4853], ["H", "2i", 0.1669, -0.0012, 0.6108], ["H", "2i", 0.3357, 0.6725, 0.4271], ["H", "2i", 0.3877, 0.8703, 0.1925], ["H", "2i", 0.3864, 0.2355, 0.8201], ["H", "2i", 0.4296, 0.7302, 0.0489], ["H", "2i", 0.3849, 0.0217, 0.8742], ["H", "2i", 0.4137, 0.3852, 0.5797], ["H", "2i", 0.4644, 0.7283, 0.5116], ["H", "2i", 0.4695, 0.3701, 0.1141], ["Si", "2i", 0.4317, 0.0997, 0.6756], ["C", "2i", 0.0032, 0.3989, 0.2337], ["C", "2i", 0.0284, 0.6838, 0.9026], ["C", "2i", 0.0245, 0.2547, 0.0069], ["C", "2i", 0.1215, 0.7614, 0.0442], ["C", "2i", 0.1432, 0.2751, 0.4254], ["C", "2i", 0.1729, 0.0423, 0.6801], ["C", "2i", 0.2295, 0.6431, 0.8641], ["C", "2i", 0.2818, 0.1621, 0.3864], ["C", "2i", 0.3193, 0.7179, 0.0062], ["C", "2i", 0.3768, 0.6599, 0.9156], ["C", "2i", 0.3994, 0.0631, 0.3581], ["C", "2i", 0.4552, 0.1223, 0.8077], ["C", "2i", 0.4803, 0.7114, 0.4314], ["O", "2i", 0.0186, 0.4384, 0.6268], ["O", "2i", 0.3198, 0.5182, 0.2633], ["S", "2i", 0.1213, 0.4604, 0.3205], ["S", "2i", 0.2508, 0.5734, 0.7513], ["F", "2i", 0.0471, 0.7896, 0.5317]], "relaxed_in": "r²SCAN+rVV10", "starting_structure": "a measured one from the Crystallography Open Database"}, "ground_state": {"method": "r²SCAN+rVV10", "program": "our DFT code", "energy_above_hull_meV_per_atom": 390, "magnetic_order": "none"}, "notes_on_the_results": {"notes": ["What a shell has below the lowest energy that is counted, as in the 2s bands of N, O and F, is left out, so its count can be short. That limit may run through a band here, so the marks and centres of H 1s and Si 3p may depend on it."]}, "run_times": {"this_property": ["Our DFT code, r²SCAN+rVV10 single point with density of states (68 atoms, 36 k-points, 315-point k-mesh for the density of states): 6.9 min on 16 vCPUs (Intel Xeon)."]}}